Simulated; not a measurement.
{"formula": "Ti6Co3Ni", "space_group": "P2_1/m", "property": "magnetic ground state among collinear orders", "method": {"name": "r²SCAN", "program": "dft", "known_error": "On metals of V to Ni other than oxides and halides in our tests, it told rightly whether a magnet has a net moment or is an antiferromagnet in 82 of 96, made strong magnets' net moments 14% too large on average, and gave moments to 13 of 22 that have no magnetic order. Its competing phases and elements may have used any of our builds. Put on one zero, their energies agreed within 0.13 meV per atom in nine of ten, but about one magnetic run in fifty ended in another state."}, "notes": ["r²SCAN puts the magnetic metals Cr, Fe and Co too low in energy beside many of their compounds, so one that has been made can seem unstable, most of all where that element is among its competing phases."], "values": {"magnetic_order": "none", "kind_of_order_is_decided_in_this_method": true, "net_moment_μB_per_formula_unit": 0.0}, "structure": {"cell": {"a": 7.489, "b": 4.131, "c": 9.609, "beta": 107.88}, "sites": [["Ti", "2e", 0.011, 0.25, 0.1188], ["Ti", "2e", 0.3485, 0.25, 0.0334], ["Ti", "2e", 0.4296, 0.25, 0.763], ["Ti", "2e", 0.457, 0.25, 0.384], ["Ti", "2e", 0.81, 0.25, 0.636], ["Ti", "2e", 0.8912, 0.25, 0.3769], ["Co", "2e", 0.1064, 0.25, 0.7902], ["Co", "2e", 0.2327, 0.25, 0.5187], ["Co", "2e", 0.6731, 0.25, 0.1286], ["Ni", "2e", 0.775, 0.25, 0.8692]], "relaxed_in": "r²SCAN", "starting_structure": "a calculated one from the Alexandria database"}, "ground_state": {"method": "r²SCAN", "program": "dft", "energy_above_hull_meV_per_atom": 114}, "notes_on_the_results": {"notes": ["No lower state came from starting with parallel or opposed spins."]}}